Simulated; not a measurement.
{"formula": "Cs3PaU2Te6", "space_group": "C2/m", "property": "magnetic ground state among collinear orders", "method": {"name": "r²SCAN+rVV10", "program": "dft", "known_error": "On compounds of Ce, Yb and the actinides in our tests, it told rightly whether a magnet has a net moment or is an antiferromagnet in 29 of 41, and gave moments to 30 of 43 that have no magnetic order. Its competing phases and elements may have used any of our builds. Put on one zero, their energies agreed within 0.13 meV per atom in nine of ten, but about one magnetic run in fifty ended in another state."}, "notes": ["The moments are spins alone, and a site's is that within a sphere whose radius is about 0.4 of its atom's shortest bond.", "A label such as Te1 counts that element's sites, in the structure's order.", "The values with spin–orbit coupling rest on a further run, with no atom moved and the spins started along c. All the others leave it out. A small change in an actinide's spin doesn't show that the coupling matters little.", "Few compounds of Pa have been made, so a missing competing phase is likelier than usual.", "A partly filled 5f shell has several states in r²SCAN, and a calculation can end in one that is up to 0.1 eV per atom above the lowest, with another gap and another ranking of the magnetic orders. In our tests, r²SCAN's volumes for metals with moments on uranium, plutonium or americium ran from 6% too small to 15% too large.", "The moments on protactinium and uranium are the spins alone, without the orbital moment, which opposes the spin and is usually as large or larger. The real moments on protactinium and uranium, and their order, may be quite different, and in many such metals they vanish.", "DFT can miss strong correlation in the 5f bands of protactinium and uranium, so the real states at the Fermi level may be quite different.", "r²SCAN+rVV10 can give a metal moments that are too large, or that the real one lacks, and can choose the wrong order."], "caution": "Some of these results are doubtful; see the notes after them.", "values": {"magnetic_order": "antiferromagnetic", "kind_of_order_is_decided_in_this_method": false, "net_moment_μB_per_formula_unit": 0.0, "site_moments_μB": {"Pa": [1.42, -1.42], "U": [2.78, -2.78], "Te1": [0.04, -0.04], "Te2": [0.04, -0.04]}, "with_spin_orbit": {"sizes_of_spin_moments_μB": {"Pa": 1.28, "U": 2.65}}, "without_it_on_the_same_k_points": {"sizes_of_spin_moments_μB": {"Pa": 1.41, "U": 2.78}}, "list_of_orders": [{"order": "the ground state's order (spins opposed in none of the U–U pairs at 4.52 Å, none of the Pa–U pairs at 4.52 Å, none of the U–U pairs at 4.54 Å, none of the Pa–U pairs at 4.57 Å and all at 9.36 Å)", "energy_meV_per_magnetic_atom": -2.0}, {"order": "parallel spins", "energy_meV_per_magnetic_atom": 0}, {"order": "spins opposed in all of the U–U pairs at 4.52 Å, half of the Pa–U pairs at 4.52 Å, half of the U–U pairs at 4.54 Å, all of the Pa–U pairs at 4.57 Å and half at 9.36 Å", "energy_meV_per_magnetic_atom": 19.3}, {"order": "Pa opposed to U (spins opposed in none of the U–U pairs at 4.52 Å, all of the Pa–U pairs at 4.52 Å, none of the U–U pairs at 4.54 Å, all of the Pa–U pairs at 4.57 Å and all at 9.36 Å)", "energy_meV_per_magnetic_atom": 49}]}, "structure": {"cell": {"a": 7.825, "b": 13.649, "c": 9.375, "beta": 106.37}, "sites": [["Cs", "2a", 0, 0, 0], ["Cs", "4g", 0, 0.3317, 0], ["Pa", "2d", 0, 0.5, 0.5], ["U", "4h", 0, 0.1655, 0.5], ["Te", "4i", 0.2366, 0, 0.6993], ["Te", "8j", 0.2305, 0.3346, 0.6976]], "relaxed_in": "r²SCAN+rVV10", "starting_structure": "a calculated one from the Alexandria database"}, "ground_state": {"method": "r²SCAN+rVV10", "program": "dft", "energy_above_hull_meV_per_atom": 0}, "notes_on_the_results": {"notes": ["By their coarse meshes of k-points, the list's energies can be several meV off.", "The magnetic order is undecided, since the lowest states are too close to rank with confidence. One of them has a net moment of 8.0 μB per formula unit, and the values are for another. Spins are parallel out to 9.13 Å, and opposed in all of the Pa–U pairs at 9.36 Å and in all of the U–U pairs at 9.37 Å. The spins form alternating (001) layers, 9.0 Å apart.", "This is the lowest state found from 14 collinear starts. The list's distances and energies, per Pa or U atom, are from rougher runs with fewer k-points, on the structure relaxed from parallel spins. With the two compared states relaxed and with the full k-points, this state lies 1.6 meV per Pa or U atom below parallel spins. The list leaves out further states, from +22 up."]}}